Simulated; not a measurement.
{"step": "H in the O vacancy → the vacancy + H on a nearby anion, in a cell of charge +1", "site": "a vacancy of O", "place": "0.2 Å into the amorphous InGaZn₄O₇ from interface 2, amorphous InGaZn₄O₇ over amorphous Al₂O₃", "stack": "amorphous Al₂O₃ on amorphous InGaZn₄O₇", "series": ["the reactions of one O vacancy (at O113, a vacancy of O) in a stack of amorphous Al₂O₃ on amorphous InGaZn₄O₇, by the reagent", "the step H in the O vacancy → the vacancy + H on a nearby anion, in a cell of charge +1, at the O vacancy of amorphous InGaZn₄O₇ in a stack of amorphous Al₂O₃ on amorphous InGaZn₄O₇, by its depth at interface 2, amorphous InGaZn₄O₇ over amorphous Al₂O₃"], "model": "The clean cell has 273 atoms and is 11.0 × 11.0 Å in the plane. It repeats 14 Å of amorphous InGaZn₄O₇ and 11 Å of amorphous Al₂O₃, with no vacuum. The periodic stack has 14 Å of amorphous InGaZn₄O₇ and 11 Å of amorphous Al₂O₃, with two abrupt interfaces and no hydrogen. Both glasses were melted and quenched together, with walls to keep their cations from mixing, on the learned potential NEP89, and then annealed on the learned potential PET-MAD, while a restraint kept the layers from polarising along the normal. This one was chosen from 10 that r²SCAN relaxed, by their energies, gaps, built-in fields and odd coordinations. r²SCAN aged it by keeping whichever of 490 local disturbances lowered it, and relaxed its atoms and its period at a fixed area. The disorder of so small a cell leaves a built-in field of about 0.6 V/nm in the amorphous Al₂O₃, in r²SCAN. It is one model of many possible local structures.", "method": "Plane-wave PAW DFT in our DFT code, with waves that fade out about a cutoff of 510 eV and end at 561, the one k-point (¼, ¼, ¼) and 0.01 eV of Gaussian smearing. A model of springs sketched routes for this step, with its possible partners and the sides from which they meet. A learned potential followed those, and proposed 4 routes. The meta-GGA r²SCAN took a single point at each one's top, and relaxed the ends of the lowest 3, with all atoms free in a fixed lattice. It ran a climbing-image nudged elastic band of five inner images on 2 of them, and the one with about the lowest top is given, with a preference for the named bonds and for low ends. The screened hybrid HSE06 then relaxed that route's ends and band again. The values in the double range-separated hybrid HISS are single points on HSE06's structures. A charge's periodic images are removed by this study's own solution of Komsa and Pasquarello's model for layered dielectrics. A band edge is the bulk's in the same functional, lined up by the potential in its layer. Every functional's start, top and end were solved with a search for lower electronic states. This is one step at one site of one model, and another mechanism can be lower. The energies have no vibrations, tunnelling or temperature.", "known_errors": "Against 10 measured activation energies of H₂'s reaction with dangling bonds and of the H's loss, with zero-point terms, HSE06 was 0.35 eV off on average (16% of their size). That missed our marks, but beat predicting no change between like cases. The others' mean misses were: HISS 0.36 eV (17%), r²SCAN 0.39 eV (18%). At the Si and Ge of a channel, its barriers counted from H₂ in the gas were on average 0.33 eV too low (21%), and its energies to free an H atom 0.48 eV too high (18%). Some of the measured barriers count from H₂ dissolved in the oxide, which could move that first error by 0.1 eV (6%) either way. Those are all in Si, SiGe, SiC or SiO₂, and no other material's, passivant's or step's energy was checked. In 162 cases drawn at random, a wider search from another seed found a top over 0.1 eV lower in r²SCAN for 11, by up to 1.05 eV (65% of its barrier). In 124 cases, VASP's r²SCAN barrier on the same structures differed by 0.01 eV on average (0.9%).", "notes": ["In HSE06 and r²SCAN an atom over 5 Å away moves by over 0.4 Å between the ends, so the energies may include a change in the stack itself.", "The two paths differ in whether In21–O108, Zn60–O253, Al151–O225, In21–O271 and Zn60–O80 change, so some of the functionals' spread may come from that.", "HSE06's end relaxed to another structure than r²SCAN's, with an atom over 0.7 Å away, so their reaction energies and the barriers from there can't be compared."], "conventions": "The reaction energy is the end's less the start's. Each is this route's own local minimum, with the reactants or the products side by side, and their lowest form can lie well under it. Atoms keep their numbers in the clean stack, but for added ones and the site's own H, which follow those, and z runs across the layers. Each near atom is given in one periodic image, so a bond may cross the cell's edge. An IAO charge is an atom's charge in our DFT code's intrinsic atomic orbitals. This thin cell's gap is wider than the bulk's, so it can hold a carrier on atoms that it would leave in a thick layer.", "bonds_in_HSE06": {"broken": ["In19–O212", "In19–H274", "In20–O135", "In21–O108", "Zn43–O89", "Zn43–O141", "Zn58–O235", "Zn58–H274", "Zn60–O253", "Al151–O225", "Al173–O201"], "formed": ["In19–Zn58", "In21–O271", "Zn29–O212", "Zn43–O235", "Zn58–O212", "Zn60–O80", "O130–Al145", "O135–H274", "Al152–O225", "Al175–O214"]}, "barrier_eV": {"HSE06": 1.58, "HISS": 1.81, "r²SCAN": 1.45}, "reverse_barrier_eV": {"HSE06": 1.89, "HISS": 2.2, "r²SCAN": 1.41}, "reaction_energy_eV": {"HSE06": -0.32, "HISS": -0.39, "r²SCAN": 0.04}, "agreement_of_the_functionals": "The hybrids' path and the others' join different structures, so their values can't be compared.", "paths": {"HSE06": {"distance_along_it_angstrom": [0.0, 1.0, 2.04, 3.1, 4.38, 5.47, 6.67], "uncorrected_energy_eV": [0.0, 0.35, 1.58, 0.21, -0.11, -0.26, -0.32], "lengths_angstrom": {"In19–Zn58": [3.32, 3.22, 3.0, 2.63, 2.61, 2.63, 2.62], "In19–O212": [2.31, 2.27, 2.3, 2.55, 3.16, 3.58, 3.55], "In19–H274": [1.93, 2.43, 3.34, 3.91, 4.18, 4.24, 4.26], "In20–O135": [2.26, 2.3, 2.43, 2.74, 2.94, 2.94, 2.96], "In21–O108": [2.28, 2.28, 2.26, 2.24, 2.22, 2.27, 2.64], "In21–O271": [4.09, 4.07, 4.06, 4.01, 3.9, 3.43, 2.35], "Zn29–O212": [3.75, 3.82, 3.8, 3.64, 3.09, 2.15, 2.14], "Zn43–O89": [2.26, 2.82, 2.89, 2.95, 3.08, 3.12, 3.15], "Zn43–O141": [2.12, 2.27, 2.37, 2.45, 2.8, 2.88, 2.9], "Zn43–O235": [2.69, 2.21, 2.15, 2.1, 1.99, 1.97, 1.97], "Zn58–O212": [3.11, 2.92, 2.86, 2.55, 2.16, 2.18, 2.17], "Zn58–O235": [2.1, 2.31, 2.59, 2.93, 3.23, 3.31, 3.31], "Zn58–H274": [1.78, 1.64, 1.78, 2.6, 3.17, 3.3, 3.32], "Zn60–O80": [2.47, 2.54, 2.55, 2.49, 2.22, 2.14, 2.16], "Zn60–O253": [2.26, 2.26, 2.25, 2.27, 2.56, 2.7, 2.64], "O130–Al145": [2.88, 2.92, 2.88, 2.74, 2.17, 1.99, 1.99], "O135–H274": [2.94, 2.47, 1.43, 0.97, 0.96, 0.96, 0.96], "Al151–O225": [1.96, 1.99, 1.98, 2.07, 2.26, 2.31, 2.31], "Al152–O225": [2.71, 2.66, 2.6, 2.16, 1.98, 1.98, 1.98], "Al152–H274": [3.66, 3.26, 2.58, 2.38, 2.29, 2.29, 2.29], "Al173–O201": [2.14, 2.34, 2.4, 2.42, 2.43, 2.52, 2.54], "Al175–O214": [2.88, 2.85, 2.84, 2.79, 2.38, 2.12, 2.12]}}, "r²SCAN": {"distance_along_it_angstrom": [0.0, 1.0, 2.02, 2.74, 3.57, 4.45, 5.34], "uncorrected_energy_eV": [0.0, 0.35, 1.45, 0.53, 0.23, 0.12, 0.03], "lengths_angstrom": {"In19–Zn58": [3.32, 3.21, 2.99, 2.67, 2.59, 2.6, 2.61], "In19–O212": [2.28, 2.25, 2.27, 2.39, 2.65, 3.1, 3.54], "In19–H274": [1.96, 2.46, 3.37, 3.78, 4.1, 4.14, 4.16], "In20–O135": [2.25, 2.29, 2.42, 2.6, 2.86, 2.9, 2.9], "Zn29–O212": [3.76, 3.82, 3.8, 3.71, 3.57, 3.13, 2.17], "Zn43–O89": [2.25, 2.79, 2.86, 2.88, 2.98, 3.06, 3.08], "Zn43–O141": [2.13, 2.29, 2.37, 2.41, 2.56, 2.8, 2.87], "Zn43–O235": [2.68, 2.22, 2.16, 2.14, 2.06, 2.0, 1.98], "Zn58–O212": [3.13, 2.96, 2.9, 2.68, 2.43, 2.16, 2.18], "Zn58–O235": [2.09, 2.31, 2.57, 2.81, 3.02, 3.22, 3.28], "Zn58–H274": [1.75, 1.62, 1.74, 2.36, 2.82, 3.16, 3.29], "O130–Al145": [2.91, 2.94, 2.91, 2.84, 2.64, 2.2, 1.99], "O135–H274": [2.92, 2.43, 1.43, 0.98, 0.97, 0.97, 0.97], "Al152–O225": [2.73, 2.7, 2.63, 2.42, 2.04, 2.0, 1.99], "Al152–H274": [3.64, 3.22, 2.57, 2.37, 2.34, 2.32, 2.31], "Al173–O201": [2.17, 2.4, 2.45, 2.48, 2.45, 2.48, 2.56], "Al175–O214": [2.9, 2.87, 2.86, 2.85, 2.74, 2.4, 2.12]}}}, "hydrogen's_vibrations_in_r²SCAN": {"moving_atoms_with_all_others_held": ["H274"], "harmonic_modes_per_cm": {"start": [655, 918, 1277], "top": ["1056i", 845, 1038], "end": [824, 886, 3614]}, "zero_point_energy_to_add_eV": {"barrier": {"H": -0.06, "D": -0.042}, "reverse_barrier": {"H": -0.213, "D": -0.151}, "reaction_energy": {"H": 0.153, "D": 0.109}}}, "rates": {"about": "Estimates as (kT/h) exp(−barrier/kT), with any zero-point term above, and with no entropy or tunnelling. They are for atoms that already lie as at that end, so the supply of a reactant isn't in them. A barrier under 0.15 eV has none, nor has a path with no top between its ends, or an end that is held or that lies over a dip. The isotope ratio is from the harmonic partition functions of the modes above. An error of 0.1 eV is a factor of 18 at 125 °C, and of 6 at 400 °C.", "forward at 125 °C": {"log10_per_second": {"HSE06": -6.3, "HISS": -9.2, "r²SCAN": -4.7}, "rate_over_that_with_D_for_every_moving_H": 1.8}, "forward at 400 °C": {"log10_per_second": {"HSE06": 1.8, "HISS": 0.0, "r²SCAN": 2.7}, "rate_over_that_with_D_for_every_moving_H": 1.6}, "reverse at 125 °C": {"log10_per_second": {"HSE06": -8.3, "HISS": -12.2, "r²SCAN": -2.2}, "rate_over_that_with_D_for_every_moving_H": 6.3}, "reverse at 400 °C": {"log10_per_second": {"HSE06": 0.6, "HISS": -1.7, "r²SCAN": 4.2}, "rate_over_that_with_D_for_every_moving_H": 3.0}}, "electrons_in_HSE06": {"gap of amorphous InGaZn₄O₇, eV": 2.47, "start": {"iao_charges": {"H274": -0.35, "Al152": 1.35, "Zn58": 1.5, "In19": 1.04, "O135": -0.9}}, "top": {"iao_charges": {"H274": -0.06, "Al152": 1.35, "Zn58": 1.26, "In19": 0.94, "O135": -0.84}, "localised orbitals over the valence edge of amorphous InGaZn₄O₇": [{"eV": 1.07, "spin": "both", "filling": 1.0, "largest_shares": {"H274": 0.23, "O135": 0.17, "Zn58": 0.16, "In19": 0.06}}]}, "end": {"iao_charges": {"H274": 0.4, "Al152": 1.34, "Zn58": 1.37, "In19": 0.41, "O135": -0.77}, "localised orbitals over the valence edge of amorphous InGaZn₄O₇": [{"eV": 1.01, "spin": "both", "filling": 1.0, "largest_shares": {"In19": 0.27, "Zn58": 0.2, "O97": 0.1, "O69": 0.06}}]}}, "ends_in_HSE06": {"start": [{"atom": "H274", "bonds_angstrom": {"Zn58": 1.782, "In19": 1.932}, "bond_angles_degrees": [126.8]}, {"atom": "Al152", "bonds_angstrom": {"O135": 1.769, "O221": 1.774, "O129": 1.782, "O100": 1.964}, "bond_angles_degrees": [80.4, 91.9, 101.8, 113.1, 121.6, 144.9]}, {"atom": "Zn58", "bonds_angstrom": {"H274": 1.782, "O242": 1.914, "O95": 1.935, "O235": 2.096}, "bond_angles_degrees": [78.5, 96.4, 99.6, 101.4, 140.2, 153.7]}, {"atom": "In19", "bonds_angstrom": {"H274": 1.932, "O271": 2.118, "O97": 2.16, "O69": 2.204, "O120": 2.252, "O212": 2.309}}, {"atom": "O135", "bonds_angstrom": {"Al152": 1.769, "Al154": 1.889, "In20": 2.257}, "bond_angles_degrees": [100.4, 126.0, 126.9]}], "end": [{"atom": "H274", "bonds_angstrom": {"O135": 0.963}}, {"atom": "Al152", "bonds_angstrom": {"O221": 1.805, "O129": 1.808, "O100": 1.927, "O135": 1.938, "O225": 1.978}}, {"atom": "Zn58", "bonds_angstrom": {"O242": 1.974, "O95": 2.012, "O212": 2.172, "In19": 2.625}, "bond_angles_degrees": [73.8, 95.0, 104.1, 118.4, 130.5, 133.9]}, {"atom": "In19", "bonds_angstrom": {"O271": 2.136, "O120": 2.221, "O69": 2.321, "O97": 2.339, "Zn58": 2.625}}, {"atom": "O135", "bonds_angstrom": {"H274": 0.963, "Al154": 1.899, "Al152": 1.938}, "bond_angles_degrees": [98.5, 103.4, 107.6]}]}, "near_atoms_in_HSE06_angstrom": {"start": {"H274": [-0.33, -0.87, 1.12], "O135": [0.85, 0.82, -0.97], "Zn58": [-1.94, -0.51, 0.45], "In20": [2.0, 0.84, 0.97], "Al152": [0.98, -0.38, -2.26], "O221": [-0.73, -0.78, -2.56], "O226": [0.42, 2.2, 1.79], "Al154": [0.32, 2.33, -1.97], "O223": [-1.41, 1.92, -1.95], "O95": [-2.59, 0.7, 1.81], "O242": [-2.4, -2.17, -0.38], "O129": [2.18, -1.65, -1.92], "In19": [0.05, -1.74, 2.8], "Zn59": [-1.12, 1.55, 2.82], "O120": [2.12, -0.93, 2.4], "O235": [-3.25, 0.12, -1.06], "Al159": [-2.26, 0.42, -2.64], "O109": [3.55, -0.26, -0.05], "Zn43": [-3.36, 2.07, 0.78], "O97": [-0.83, -0.06, 3.84], "O254": [2.0, 2.93, -2.04], "O100": [2.57, 0.48, -3.0], "Al169": [3.57, -0.47, -1.81], "O212": [-1.66, -3.12, 2.12], "Al175": [-1.97, -3.61, 0.46], "Al193": [-1.4, -2.29, -3.32], "O233": [0.26, 2.18, -3.89], "O141": [-2.41, 3.92, 1.17], "O214": [-1.63, -3.8, -2.4], "O263": [0.29, -2.89, -4.0], "O225": [0.86, -0.29, -4.97], "Al153": [-0.41, 0.98, -5.04], "In21": [3.29, -0.12, 4.04], "O271": [0.01, -2.44, 4.8], "Al151": [2.59, 0.62, -5.0], "O130": [-3.44, -4.59, 0.32], "Al183": [0.12, -1.89, -5.43], "O89": [-4.74, 2.64, 2.48], "Al145": [-3.24, -4.64, -2.56], "Zn29": [-5.07, -3.62, 0.63], "O201": [3.86, 4.15, -3.49], "Al173": [5.03, 4.34, -1.71], "O108": [4.32, 1.35, 5.44], "O80": [-3.94, -5.26, 3.4], "Zn60": [-4.65, 5.34, 5.73], "O253": [-4.87, 4.53, 7.82]}, "top, those over 0.1 Å from the start": {"H274": [0.0, 0.0, 0.0], "O135": [0.77, 0.72, -0.97], "Zn58": [-1.54, -0.65, 0.61], "In20": [2.05, 0.84, 1.1], "Al152": [0.94, -0.44, -2.36], "Zn43": [-3.1, 1.73, 0.39], "O254": [2.0, 2.78, -1.93], "O201": [3.7, 4.11, -3.59]}, "end, those over 0.1 Å from the start": {"H274": [-0.07, 0.19, -0.97], "O135": [0.75, 0.55, -1.32], "Zn58": [-1.9, -1.34, 1.34], "In20": [2.22, 0.79, 1.24], "Al152": [0.93, -0.61, -2.86], "O221": [-0.84, -0.88, -2.65], "O226": [0.43, 2.08, 1.68], "Al154": [0.34, 2.24, -2.09], "O223": [-1.4, 1.81, -2.0], "O95": [-2.53, 0.5, 1.84], "O242": [-2.34, -2.03, -0.46], "O129": [2.14, -1.71, -2.11], "In19": [0.23, -1.72, 2.83], "O120": [2.28, -1.04, 2.31], "O235": [-3.39, 0.15, -1.21], "Al159": [-2.31, 0.34, -2.73], "Zn43": [-3.05, 1.38, 0.29], "O97": [-0.79, 0.0, 4.05], "O254": [2.09, 2.61, -1.89], "O100": [2.54, 0.4, -3.21], "Al169": [3.44, -0.47, -1.88], "O212": [-2.69, -3.34, 1.64], "Al175": [-2.03, -3.71, -0.09], "Al193": [-1.58, -2.38, -3.3], "O141": [-2.31, 4.04, 1.16], "O214": [-1.73, -3.81, -2.18], "O263": [0.16, -2.96, -3.96], "O225": [0.71, -0.43, -4.82], "In21": [2.9, -0.38, 4.28], "O271": [1.28, -2.04, 4.67], "Al151": [2.75, 0.65, -5.04], "O130": [-3.51, -4.69, -0.38], "Al183": [-0.04, -2.0, -5.43], "O89": [-4.77, 2.62, 2.62], "Al145": [-3.37, -4.68, -2.36], "Zn29": [-4.67, -3.5, 0.81], "O201": [3.65, 4.08, -3.63], "Al173": [5.07, 4.34, -1.54], "O108": [4.3, 1.46, 5.56], "O80": [-3.86, -5.32, 3.53], "Zn60": [-4.56, 5.4, 5.55], "O253": [-4.79, 4.49, 8.02]}}, "other_routes_in_r²SCAN": ["Its top lies 0.06 eV over the given one's."], "run_times": ["r²SCAN relaxation in our DFT code (273 atoms): 41 s on 16 vCPUs (AMD EPYC).", "r²SCAN single point with a search for lower states in our DFT code, 4 runs (273 atoms): 156 to 250 s each on 16 vCPUs (AMD EPYC).", "sketches of the reaction's routes from a model of springs: 5 s on 2 vCPUs (AMD EPYC).", "searches for saddles and their ends with a learned potential, and not DFT (273 atoms): 52 s on one shared H100.", "r²SCAN single point in our DFT code, 4 runs (273 atoms): 42 to 79 s each on 16 vCPUs (AMD EPYC).", "r²SCAN relaxation of a reaction's end in our DFT code, 6 runs (273 atoms): 130 to 278 s each on 16 vCPUs (AMD EPYC).", "r²SCAN elastic band in our DFT code, 2 runs (273 atoms): 1,013 to 1,417 s each on 16 vCPUs (AMD EPYC, Intel Xeon).", "HSE06 relaxation in our DFT code (273 atoms): 400 s on 16 vCPUs (AMD EPYC).", "HSE06 single point with a search for lower states in our DFT code (273 atoms): 607 s on 32 vCPUs (AMD EPYC).", "HSE06 relaxation of a reaction's end in our DFT code, 2 runs (273 atoms): 16 to 35 s each on one H200.", "HSE06 elastic band in our DFT code (273 atoms): 137 s on one H200.", "HSE06 single point with a search for lower states in our DFT code, 3 runs (273 atoms): 42 to 48 s each on one H200.", "HISS single point with a search for lower states in our DFT code, 3 runs (273 atoms): 63 to 76 s each on one H200.", "HISS single point with a search for lower states in our DFT code (273 atoms): 625 s on 32 vCPUs (AMD EPYC).", "r²SCAN displacements of hydrogen in our DFT code, 3 runs (273 atoms): 223 to 238 s each on 16 vCPUs (AMD EPYC)."]}